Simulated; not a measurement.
{"formula": "ZrSnTe", "space_group": "P4/nmm", "property": "Seebeck coefficient against doping and temperature", "of": {"carriers": "holes"}, "method": {"name": "Boltzmann equation at a constant relaxation time, on HSE06's bands with spin–orbit coupling, as our own script fitted them to its levels and r²SCAN's", "program": "The DFT code and BoltzTraP2 26.3.1", "known_error": "In our tests on five undoped semimetals at 300 K, it had the wrong sign in two, and missed the measured coefficients by 8 to 79 μV/K, while it gave another, Fe₂VAl, a false gap of about 1 eV. In later tests with the DFT code on ScAs and WSi₂, whose bands overlap by over 1 eV, it had the right signs, and missed their small coefficients by up to 7 μV/K. Our only test on a doped crystal whose bands overlap by over 0.1 eV in r²SCAN was Cu₃SbSe₄, which is really a semiconductor, and there it missed measured coefficients by up to 370 μV/K."}, "notes": ["BoltzTraP2 interpolated the bands from 676 k-points that symmetry leaves distinct, and misses further points near the edges by about 7 meV.", "Each mass is that of one parabolic band with as many holes and the same conductivity or Seebeck coefficient. Those are of the holes alone, and count the undoped crystal's own among them.", "The values without an axis are for grains of all orientations side by side.", "While one sign of carrier conducts, the coefficient depends on how the relaxation time changes with energy, and not on its length. The second set of values has scattering in proportion to the density of states, which in doped crystals missed measurements by more, nearly always falling short, and sometimes had the wrong sign. Among undoped semimetals it had the measured sign in CoSi, NbP, NbAs, TaAs and ScAs, but on r²SCAN's bands not in Fe₂VAl.", "Doping only moves the Fermi level in the static crystal's bands, which is crude at 10²¹ per cm³. Phonon drag and polarons are left out, and whether the crystal can be so doped or so heated isn't calculated."], "caution": "Some of these results are doubtful; see the notes after them.", "values": {"net_doping_per_cm3": [1e+18, 1e+19, 1e+20, 1e+21], "seebeck_coefficient_microvolt_per_K": {"300 K": [5, 8, 30, 38], "600 K": [16, 18, 29, 52], "900 K": [23, 23, 29, 50]}, "seebeck_coefficient_with_scattering_by_density_of_states_microvolt_per_K": {"300 K": [16, 17, 25, 35], "600 K": [34, 34, 41, 54], "900 K": [44, 45, 49, 59]}, "seebeck_coefficient_by_axis_microvolt_per_K": {"a": {"300 K": [8, 10, 32, 38], "600 K": [18, 20, 31, 53], "900 K": [24, 25, 31, 52]}, "c": {"300 K": [-36, -35, -24, 26], "600 K": [-27, -26, -20, 25], "900 K": [-19, -19, -16, 13]}}, "conductivity_over_relaxation_time_1e18_per_ohm_m_s": {"300 K": [76, 76, 79, 200], "600 K": [110, 110, 120, 190], "900 K": [140, 140, 150, 200]}, "conductivity_over_relaxation_time_by_axis_1e18_per_ohm_m_s": {"a": {"300 K": [110, 110, 110, 300], "600 K": [160, 160, 170, 280], "900 K": [210, 210, 210, 290]}, "c": {"300 K": [12, 12, 11, 17], "600 K": [15, 15, 14, 17], "900 K": [17, 17, 16, 17]}}, "undoped_seebeck_coefficient_microvolt_per_K": {"300 K": 5, "600 K": 16, "900 K": 23}, "undoped_seebeck_coefficient_with_scattering_by_density_of_states_microvolt_per_K": {"300 K": 16, "600 K": 34, "900 K": 44}, "undoped_seebeck_coefficient_by_axis_microvolt_per_K": {"a": {"300 K": 7, "600 K": 18, "900 K": 24}, "c": {"300 K": -36, "600 K": -27, "900 K": -19}}, "undoped_conductivity_over_relaxation_time_1e18_per_ohm_m_s": {"300 K": 76, "600 K": 110, "900 K": 140}, "undoped_conductivity_over_relaxation_time_by_axis_1e18_per_ohm_m_s": {"a": {"300 K": 110, "600 K": 160, "900 K": 210}, "c": {"300 K": 12, "600 K": 15, "900 K": 17}}, "undoped_carriers_of_each_sign_per_cm3": {"300 K": 1.8e+20, "600 K": 3e+20, "900 K": 4.5e+20}, "fermi_level_below_the_valence_band_top_eV": {"300 K": [0.16, 0.16, 0.18, 0.3], "600 K": [0.17, 0.17, 0.18, 0.3], "900 K": [0.17, 0.17, 0.18, 0.3]}, "conductivity_mass_in_electron_masses": {"300 K": [0.14, 0.14, 0.14, 0.14], "600 K": [0.14, 0.14, 0.14, 0.16], "900 K": [0.15, 0.16, 0.16, 0.18]}, "seebeck_mass_in_electron_masses": {"300 K": [1.7, 1.7, 1.9, 1.4], "600 K": [1.6, 1.6, 1.6, 1.2], "900 K": [1.3, 1.3, 1.3, 1.0]}, "highest_power_factor_over_relaxation_time_1e10_W_per_m_K2_s": {"300 K": 46, "600 K": 59, "900 K": 50}, "doping_at_that_power_factor_per_cm3": {"300 K": 5e+20, "600 K": 8e+20, "900 K": 1e+21}, "seebeck_coefficient_at_that_power_factor_microvolt_per_K": {"300 K": 59, "600 K": 58, "900 K": 51}, "overlap_of_these_bands_eV": 0.26}, "structure": {"origin_choice": 2, "cell": {"a": 4.095, "c": 8.785}, "sites": [["Zr", "2c", 0.25, 0.25, 0.2635], ["Sn", "2a", 0.75, 0.25, 0], ["Te", "2c", 0.25, 0.25, 0.6198]], "relaxed_in": "r²SCAN", "starting_structure": "a calculated one from the Materials Project"}, "ground_state": {"method": "r²SCAN", "program": "dft", "energy_above_hull_meV_per_atom": 0, "magnetic_order": "none"}, "notes_on_the_results": {"notes": ["The bands are r²SCAN's, corrected by a fit to HSE06's own levels at 50 k-points. Near the edges the fit misses a point that is left out of it by about 7 meV, on average.", "The bands have an overlap of 0.26 eV, against an overlap of 0.23 eV in r²SCAN with spin–orbit coupling. A narrow gap or an overlap can change much with the method, and these results with it. HSE06 was made self-consistent on a thin k-mesh, which can widen a narrow gap by about 0.05 eV.", "Within 0.3 eV of their top, the valence bands have maxima at a point near k = (0.35, 0, 0.5) (4 valleys), at a point near k = (0.29, 0.09, 0) (8 valleys, 0.17 eV lower) and at a point near k = (0.19, 0.19, 0.17) (8 valleys, 0.21 eV lower). Here k is in the reciprocal axes of the conventional cell. Valleys with a barrier of under 15 meV between them count as one.", "If the real crystal has a gap, even HSE06 may leave it too narrow or closed, since the structure was relaxed without one, which can move the bonds that set it.", "The undoped crystal's own electrons and holes change the coefficient by 10 μV/K or more up to 10²⁰ per cm³ at 300 K, up to 10²¹ at 600 K and up to 10²¹ at 900 K, and the second set's often at heavier doping and lower temperature too. Those values hang on the overlap, and on giving electrons and holes the same relaxation time.", "The undoped values hang on the overlap, and the coefficient above all on the assumption that electrons and holes have the same relaxation time.", "The highest power factor is sought among the dopings of 10¹⁷ to 10²¹ per cm³ that give the coefficient the carriers' own sign, and leave the Fermi level within 0.5 eV of the overlap. At 300, 600 and 900 K its coefficient is under 100 μV/K in size, so the carriers' own conduction of heat would leave a poor thermoelectric."]}, "run_times": {"this_property": ["r²SCAN+SOC single point with band energies, 9 runs (6 atoms, 384 k-points): from 13 s (bands at 10 k-points) to 29 s (bands at 147 k-points) on 16 vCPUs (AMD EPYC), summing to 2.8 min.", "Gaussian-process model of a hybrid's correction to the bands, 3 runs: 2 s each on 4 vCPUs (Intel Xeon), summing to 6 s.", "HSE06+SOC single point with band energies, 2 runs (6 atoms, 32 k-points, light settings): 72 s (bands at 18 k-points) and 77 s (bands at 22 k-points) on 16 vCPUs (AMD EPYC).", "BoltzTraP2, band interpolation and Boltzmann transport (6 atoms, 9 bands, 676 irreducible k-points): 17 s on 4 vCPUs (AMD EPYC).", "BoltzTraP2, band interpolation and search for valleys (6 atoms, 9 bands, 676 irreducible k-points): 20 s on 4 vCPUs (Intel Xeon).", "Together these used 88 vCPU-minutes."]}}